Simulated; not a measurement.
{"formula": "SrMg2IrGa", "space_group": "P4/mmm", "property": "Bader charges", "method": {"name": "r²SCAN, with Bader's analysis of the density", "program": "our DFT code", "known_error": "In our tests on over 100 crystals, our DFT code's and VASP's mean charges of an element differed by 0.01 e in the median, and by about 0.3 e at most, in perchlorates, where our DFT code's match a calculation with all the electrons."}, "notes": ["A Bader charge is not an oxidation state: in a salt it's usually smaller, and in an alloy it also counts how the atoms share the space.", "Our own script averages the atoms' charges, and gives any maximum of the density on a bond between two like atoms of a non-metal or metalloid to those atoms.", "Electrons between the atoms, as in an electride, count as an atom's unless the density has a maximum there.", "The values leave out spin–orbit coupling."], "caution": "The crystal's structure or ground state is in some doubt; see the notes after the results.", "structure": {"cell": {"a": 5.018, "c": 4.819}, "sites": [["Sr", "1a", 0, 0, 0], ["Mg", "2e", 0, 0.5, 0.5], ["Ir", "1d", 0.5, 0.5, 0.5], ["Ga", "1c", 0.5, 0.5, 0]], "relaxed_in": "r²SCAN", "starting_structure": "a calculated one from the Alexandria database"}, "values": {"mean_charges_e": {"Sr": 1.29, "Mg": 1.32, "Ir": -3.78, "Ga": -0.16}, "mean_basin_volumes_Å3": {"Sr": 23.0, "Mg": 10.0, "Ir": 52.5, "Ga": 25.8}}, "ground_state": {"method": "r²SCAN", "program": "our DFT code", "energy_above_hull_meV_per_atom": 35, "magnetic_order": "ferromagnetic", "kind_of_order_is_decided_in_this_method": false}, "notes_on_the_results": {"notes": ["The remaining notes are on the crystal's structure and ground state.", "The magnetic order is undecided, since no order with opposed spins was tried. DFT often gives a metal weak moments that the real one lacks, so this one's may not be real."]}, "run_times": {"this_property": ["Our DFT code, r²SCAN single point with Bader charges (5 atoms, 686 k-points, spin-polarised): 21 s on 4 vCPUs (AMD EPYC)."]}}